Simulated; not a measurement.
{"formula": "HfCoZn2", "space_group": "Pmmn", "property": "relaxed structure and formation energy", "method": {"name": "r²SCAN", "program": "our DFT code", "known_error": "On magnetic metals in our tests, it missed measured formation enthalpies by 0.08 eV per atom and volumes by 2% on average. Its competing phases and elements may have used any of our builds. Put on one zero, their energies agreed within 0.13 meV per atom in nine of ten, but about one magnetic run in fifty ended in another state."}, "notes": ["DFT took every step of the relaxation. No distortion of lower symmetry was looked for, except any that an order of spins or orbitals brings, so the crystal may be unstable against one.", "The values with spin–orbit coupling rest on a further run, with no atom moved and the spins started along c. All the others leave it out.", "The hull is built from a list of measured and predicted phases of these elements, in the same method. Most of those were relaxed by a learned potential and then loosely by DFT, which in a few left the potential's cell as it was.", "In our tests the cohesive energies of 22 transition metals missed by 0.4 eV per atom on average, and a compound carries its elements' errors in proportion.", "The states at the Fermi level are averaged over about 0.1 eV.", "The formation energy is relative to hcp Hf, ferromagnetic fcc Co (lower in r²SCAN than its usual form) and hcp Zn.", "Our list of phases has no other structure of this formula, so none was compared.", "r²SCAN puts the magnetic metals Cr, Fe and Co too low in energy beside many of their compounds, so one that has been made can seem unstable, most of all where that element is among its competing phases. In our tests, the formation energies of CoSb, Co₂P, Zr₂Co, HfCo₂, FeGe, FeSi and Cr₃Si lay about 0.1 to 0.2 eV per atom above measured ones, but those of Pt's alloys with Cr or Fe (CrPt₃, FePt, FePt₃ and Fe₃Pt) lay about as far below."], "caution": "Some of these results are doubtful; see the notes after them.", "structure": {"origin_choice": 2, "cell": {"a": 4.316, "b": 5.551, "c": 4.869}, "sites": [["Hf", "2a", 0.25, 0.25, 0.1149], ["Co", "2b", 0.25, 0.75, 0.1908], ["Zn", "4e", 0.25, 0.5044, 0.6389]], "relaxed_in": "r²SCAN", "before_relaxation": {"source": "a guess, made by putting other elements into a known structure and scaling its cell", "space_group": "Pmmn", "origin_choice": 2, "cell": {"a": 4.49, "b": 5.621, "c": 4.816}, "sites": [["Hf", "2a", 0.25, 0.25, 0.127], ["Co", "2b", 0.25, 0.75, 0.1647], ["Zn", "4e", 0.25, 0.5072, 0.6531]]}}, "values": {"formation_energy_eV_per_atom": -0.188, "energy_above_hull_meV_per_atom": 61, "cohesive_energy_eV_per_atom": 3.7, "band_gap_eV": 0.0, "states_at_fermi_level_per_eV_per_atom": 0.43, "unenhanced_sommerfeld_coefficient_mJ_per_K2_per_mol_of_atoms": 1.01, "density_g_per_cm3": 10.48, "volume_Å3_per_atom": 14.58, "magnetic_order": "antiferromagnetic", "kind_of_order_is_decided_in_this_method": true, "net_moment_μB_per_formula_unit": 0.0, "formation_energy_with_spin_orbit_eV_per_atom": -0.19, "band_gap_with_spin_orbit_eV": 0.0, "states_at_fermi_level_with_spin_orbit_per_eV_per_atom": 0.43, "dimensions_of_bonding": 3, "is_polar": false, "nearest_neighbours_Å": {"Zn–Zn": 2.55, "Co–Zn": 2.57, "Hf–Co": 2.62}, "neighbours": {"Hf": "4 Co (2 at 2.62 and 2 at 2.80 Å) and 8 Zn (2 at 2.71, 4 at 2.82 and 2 at 2.92 Å) [anticuboctahedron]", "Co": "8 Zn (2 at 2.57, 4 at 2.71 and 2 at 3.01 Å) and 4 Hf (2 at 2.62 and 2 at 2.80 Å) [anticuboctahedron]", "Zn": "4 Zn (2 at 2.55, 1 at 2.73 and 1 at 2.82 Å), 4 Co (1 at 2.57, 2 at 2.71 and 1 at 3.01 Å) and 4 Hf (1 at 2.71, 2 at 2.82 and 1 at 2.92 Å) [anticuboctahedron]"}, "shortest_distances_of_other_pairs_Å": {"Hf–Hf": 3.69, "Co–Co": 3.98}, "lowest_mixture_of_other_formulas": [{"formula": "HfCoZn", "space_group": "Cmcm", "share_of_atoms": 0.66, "formation_energy_eV_per_atom": -0.308, "structure_is_from": "Alexandria"}, {"formula": "Hf5Zn39", "space_group": "C2/m", "share_of_atoms": 0.265, "formation_energy_eV_per_atom": -0.155, "structure_is_by_analogy": true}, {"formula": "Co2Zn3", "space_group": "P4_132", "share_of_atoms": 0.075, "formation_energy_eV_per_atom": -0.069, "structure_is_from": "our own calculations"}], "energy_above_that_mixture_meV_per_atom": 61, "lower_form_from_a_second_start": {"space_group": "Pmmn", "origin_choice": 2, "cell": {"a": 4.075, "b": 5.247, "c": 5.566}, "sites": [["Hf", "2a", 0.25, 0.25, 0.0732], ["Co", "2b", 0.25, 0.75, 0.2321], ["Zn", "4e", 0.25, 0.4985, 0.6279]]}}, "repeats": [{"of": "relaxation and ground state", "report": ["VASP relaxed HfCoZn₂ again in r²SCAN, from our DFT code's structure and magnetic order, with VASP's own PAW files and energies of the elements. Our DFT code's values are in brackets.", "It has space group Pmmn, with a = 4.316 Å (4.316 Å), b = 5.552 Å (5.551 Å), c = 4.859 Å (4.869 Å), and no atom shifted by more than 0.005 Å within the cell.", "Formation energy: −0.195 eV per atom (−0.188).", "Volume: 14.56 Å³ per atom (14.58).", "Gap: 0.00 eV (0.00).", "Largest site moment: 1.23 μB (1.22).", "In VASP, a first run didn't end in the state that it was started in. A second, with more careful steps, did and lay lower, so the first was set aside.", "The repeat ended in the magnetic order that it was started in.", "The repeat started only from the ground state's magnetic order, so it doesn't test which order is lowest."], "run_times": {"this_calculation": ["The learned potential PET-OMat, finite-difference Hessian to precondition DFT's relaxation, 2 runs (16 atoms): 9 s each on 4 vCPUs (AMD EPYC)."]}}], "notes_on_the_results": {"notes": ["Started from a learned potential's guess instead, DFT relaxes the crystal into another form, with space group Pmmn and 14.88 Å³ per atom, which is 11 meV per atom lower, and which the energy above the hull doesn't count. That form is antiferromagnetic, with moments of up to 0.97 μB within atomic spheres.", "Neighbours in that form: Hf has 4 Co (2 at 2.65 and 2 at 2.77 Å), 6 Zn (2 at 2.80 and 4 at 2.94 Å) and 4 Hf at 3.42 Å [2 more Zn at 3.35 Å]. Co has 6 Zn (4 at 2.54 and 2 at 2.57 Å) and 4 Hf (2 at 2.65 and 2 at 2.77 Å). Zn has 4 Zn (2 at 2.49, 1 at 2.61 and 1 at 2.64 Å), 3 Co (2 at 2.54 and 1 at 2.57 Å) and 3 Hf (1 at 2.80 and 2 at 2.94 Å).", "The other values and the later notes are of the crystal, and not of that form.", "Only some starts reach its moments, and DFT often gives such a metal moments that the real one lacks, so this one's may not be real."]}, "run_times": {"relaxation_and_ground_state": ["The learned potential PET-OMat, first guess at the structure, which DFT may not use (8 atoms): 7 s on 4 vCPUs (AMD EPYC).", "Our DFT code, r²SCAN single point, 18 runs (8 atoms): from 11 s (432 k-points, light settings) to 32 s (350 k-points, spin-polarised, light settings) on 4 vCPUs (AMD EPYC), summing to 6.4 min.", "Our DFT code, r²SCAN single point, 27 runs (spin-polarised): from 13 s (16 atoms, 200 k-points, light settings) to 53 s (16 atoms, 360 k-points) on 16 vCPUs (AMD EPYC), summing to 10 min.", "Our DFT code, r²SCAN relaxation, 8 runs: from 10 s (8 atoms, 336 k-points, 5 steps) to 43 s (16 atoms, 180 k-points, spin-polarised, 5 steps) on 16 vCPUs (AMD EPYC), summing to 3.4 min.", "Our DFT code, r²SCAN relaxation (8 atoms, 120 k-points, 5 steps): 12 s on 4 vCPUs (AMD EPYC).", "Our DFT code, r²SCAN single point (16 atoms, 192 k-points, spin-polarised, light settings): 2.9 min on 16 vCPUs (AMD EPYC).", "Our DFT code, r²SCAN single point with band energies (16 atoms, 378 k-points, bands at 192 k-points, spin-polarised): 40 s on 16 vCPUs (AMD EPYC).", "Our DFT code, r²SCAN single point with density of states (16 atoms, 96 k-points, 768-point k-mesh for the density of states, spin-polarised): 34 s on 16 vCPUs (AMD EPYC).", "Our DFT code, r²SCAN+SOC single point with density of states (16 atoms, 96 k-points, 768-point k-mesh for the density of states): 1.9 min on 16 vCPUs (AMD EPYC).", "Together these used 5.6 vCPU-hours."]}}